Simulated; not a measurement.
{"material": "amorphous SiO₂/largely crystalline HfO₂ with an oxide layer of 50% Dy and 50% Ge", "family": "dipole layers between amorphous silica and largely crystalline hafnia", "design": {"dopant": "Ge", "codopant": "Dy", "share": 50}, "added_cations_1e14_per_cm2": {"Dy": 3.63, "Ge": 3.63}, "method": "Learned potentials made this structure. NEP89 quenched the two films, and PET-MAD relaxed them, and then, with every mass set to 25 u, melted the middle of the stack at 5000 K, held it at 3200 K for 4.5 ps, cooled it to 1400 K in 9 ps and then to 100 K, and relaxed it. r²SCAN in our DFT code at 500 eV (PAW, Γ point, dipole correction) then relaxed it for up to 12 steps, towards 0.12 eV/Å. Atoms tagged 0 stayed where the potentials put them, and those tagged 2 moved as one body. The undoped stacks' and crystalline oxides' values were calculated beforehand in our DFT code, with the same PAW files. A threshold shift is the vacuum step of a blank, which is the same stack with a layer of HfO₂, less this stack's. The learned potential is poor for open 4f shells, so it melted Y in place of Dy, and only the DFT relaxation tells the two apart. There Dy is trivalent, with its 4f electrons held in the core, so their levels are left out of the gap.", "check_against_measurements": "This method missed its check: for six elements, differences between mean shifts were 0.32 V off, where 0.25 was allowed and predicting no change gives 0.44. That supports a large change's direction, and not its size. The other quantities are unchecked. Measured with Dy alone, in other stacks: about −0.25 V from a 1 nm cap, of which an unknown share reached the interface (Van Elshocht et al., Journal of Vacuum Science and Technology B 27, 209, 2009). No measured shift was compared for Ge.", "limits": "There is no silicon channel, gate metal or fixed charge, and the layer was put at the interface by hand. The potentials have no explicit long-range electrostatics. PET-MAD's energies favour large dipoles more than r²SCAN's do, so it probably exaggerates differences between layers. The slab's free faces can set its gap. The melt's height is fixed by an assumed volume for each oxide, which the added thickness mostly repeats.", "note": "This is one small glass. Its step scatters from glass to glass by 0.6 to 1.2 V, depending on the layer, so only the mean of many is a prediction. A state's shares are as our DFT code divides it among the atoms, and another division would give other shares.", "caution": "Some of these results are doubtful; see the notes after them.", "zero_of_the_shifts": "The blank only adds HfO₂ to HfO₂, which should shift nothing, yet its vacuum step lies 0.26 ± 0.05 V from that of the stack with no layer, for an unknown cause. So the zero of these shifts is unsure by about that much, and those from the blank were mostly more negative than the measured ones. This layer's mean shift is negative from the blank and positive from the stack with no layer, so the calculation doesn't show which way it moves a threshold.", "threshold_shift_of_all_cells_V": {"mean": -0.188, "standard_error": 0.068, "cells": 127, "mean_from_the_stack_with_no_layer": 0.074}, "r2SCAN": {"vacuum_step_hafnia_less_silica_eV": -0.958, "slab_gap_eV": 4.363, "highest_filled_state_shares": {"Si": 0.0, "O": 0.95, "Hf": 0.04, "Ge": 0.0, "Dy": 0.0}, "lowest_empty_state_shares": {"Si": 0.05, "O": 0.61, "Hf": 0.11, "Ge": 0.19, "Dy": 0.03}, "threshold_shift_V": -0.569, "largest_force_left_eV_per_angstrom": 0.228, "dopants": {"Dy": {"effective_coordination_number": 5.49, "oxygen_bond_angstrom": 2.268, "share_of_its_oxygens_on_Si": 0.33, "share_of_its_oxygens_on_Hf": 0.5}, "Ge": {"effective_coordination_number": 4.14, "oxygen_bond_angstrom": 1.788, "share_of_its_oxygens_on_Si": 0.19, "share_of_its_oxygens_on_Hf": 0.62}}, "Si_O_Si_bridges": 44, "oxygens_on_one_Si": 8, "O_O_bonds": 0}, "structure_from_the_learned_potentials": {"cell_angstrom": [10.5, 10.5, 29.0], "elements": "Si Si O O Si O Si O Si Si O O O O O O Si O O Si O O Si O O O O O Si O O O O Si O O Si Si O O Si O Si Si O O Si Si O O O O O O Si O O O O O O O Si O O Si O Si Si O O Si O O O Hf Hf O Hf Hf O Hf Hf O O O O O O Hf O O O O O O O O O Hf Hf O O O Hf Hf O O O Hf O O O O Hf O Hf O O Hf Hf O Hf Hf Hf Hf O O O O O Hf O Hf O O O O O Hf O O O Hf O O O O Ge O O Dy Dy O O Ge Dy O O O Ge O Ge O Dy O", "tags": "1010111100011110001000011011000000011001111000111010100111000110000100011122122211121221221112212221211211121222212111221211212111222211212111221111111111111111111111", "positions_angstrom": [[0.349, 3.001, 11.834], [3.743, 7.962, 6.1], [8.199, 7.76, 18.137], [6.683, 7.696, 7.995], [8.911, 4.654, 13.023], [1.21, 7.755, 9.47], [8.073, 9.586, 11.084], [2.708, 5.624, 9.118], [7.82, 4.75, 7.153], [2.595, 2.684, 7.43], [5.491, 1.182, 6.266], [2.952, 10.43, 12.747], [3.59, 5.079, 13.067], [5.528, 0.74, 13.25], [6.839, 9.969, 10.058], [7.615, 5.301, 8.672], [2.109, 6.927, 8.41], [10.08, 1.79, 8.266], [6.343, 6.693, 10.457], [6.416, 6.373, 8.88], [4.412, 10.348, 8.229], [3.906, 3.559, 7.749], [4.159, 0.345, 6.692], [8.805, 0.296, 11.909], [7.489, 8.46, 12.084], [9.396, 4.462, 6.99], [3.798, 2.46, 12.408], [4.56, 0.582, 10.733], [6.806, 7.455, 6.383], [1.114, 6.364, 7.278], [6.284, 1.548, 8.763], [2.072, 2.208, 8.866], [2.573, 7.153, 5.248], [4.028, 4.717, 8.87], [5.128, 5.672, 8.217], [0.43, 1.841, 10.731], [10.477, 8.796, 9.259], [6.64, 1.864, 7.198], [7.368, 5.939, 6.128], [1.714, 3.92, 11.836], [1.95, 9.544, 13.71], [9.573, 3.976, 11.677], [9.711, 0.686, 13.226], [9.496, 8.738, 6.455], [3.752, 9.564, 5.8], [1.523, 3.654, 6.756], [4.241, 0.865, 12.329], [0.756, 1.338, 9.262], [4.163, 4.177, 10.447], [0.493, 5.216, 5.06], [8.09, 5.901, 12.396], [6.892, 3.44, 6.92], [0.012, 2.127, 13.157], [9.544, 8.254, 8.017], [1.056, 6.641, 5.686], [9.364, 8.857, 10.406], [0.778, 10.222, 9.156], [0.436, 10.218, 13.717], [3.296, 7.754, 7.665], [2.926, 1.389, 6.539], [8.011, 1.134, 6.8], [8.62, 0.808, 14.403], [3.362, 3.899, 11.865], [10.473, 7.84, 5.503], [5.292, 7.533, 5.768], [9.605, 1.288, 6.772], [10.063, 10.273, 6.39], [5.51, 0.296, 9.462], [0.107, 3.94, 6.052], [7.954, 8.522, 5.913], [10.096, 2.412, 5.664], [6.958, 6.945, 11.953], [3.137, 2.301, 20.035], [5.656, 9.217, 20.152], [1.84, 4.014, 22.123], [8.56, 0.513, 23.505], [7.068, 2.163, 18.415], [4.558, 7.518, 21.929], [3.313, 0.515, 23.514], [5.974, 2.264, 22.404], [8.359, 9.219, 20.182], [1.673, 9.256, 18.608], [1.509, 2.204, 18.332], [9.811, 4.017, 21.918], [0.436, 2.34, 20.081], [9.81, 0.516, 21.922], [4.609, 2.268, 23.881], [5.342, 9.191, 16.593], [4.559, 0.518, 21.926], [0.727, 5.765, 22.404], [0.464, 4.302, 18.208], [2.613, 9.62, 15.252], [8.417, 2.124, 19.908], [9.808, 7.516, 21.919], [1.839, 7.517, 22.124], [4.81, 2.502, 15.854], [9.857, 2.267, 23.879], [7.417, 9.266, 23.928], [7.417, 5.761, 23.933], [6.592, 9.253, 18.329], [5.974, 9.265, 22.406], [5.685, 7.309, 18.319], [5.608, 5.683, 20.291], [2.166, 2.265, 23.94], [9.503, 7.536, 19.906], [9.415, 0.356, 19.861], [3.131, 5.869, 19.376], [2.168, 9.266, 23.939], [8.079, 0.247, 18.119], [3.312, 7.515, 23.516], [7.089, 0.515, 22.113], [4.559, 4.022, 21.929], [1.839, 0.515, 22.126], [0.325, 7.508, 18.29], [0.726, 2.264, 22.408], [5.706, 2.472, 20.147], [7.142, 5.824, 18.312], [8.325, 5.851, 19.923], [9.858, 9.261, 23.879], [8.563, 7.511, 23.505], [9.65, 4.115, 19.811], [7.416, 2.262, 23.927], [4.182, 0.583, 19.784], [4.395, 7.399, 19.84], [0.725, 9.264, 22.407], [1.888, 5.653, 17.716], [7.089, 4.015, 22.114], [5.523, 4.272, 17.974], [8.487, 5.915, 16.62], [0.472, 9.204, 20.297], [7.086, 7.513, 22.121], [3.312, 4.015, 23.515], [9.858, 5.762, 23.876], [8.562, 4.012, 23.503], [0.311, 5.778, 20.36], [3.166, 9.132, 19.929], [4.609, 5.766, 23.89], [0.248, 0.248, 18.302], [2.166, 5.766, 23.935], [4.307, 3.977, 19.756], [2.853, 7.911, 17.446], [8.18, 3.993, 18.292], [4.611, 9.267, 23.885], [5.972, 5.762, 22.412], [9.679, 8.808, 16.03], [3.043, 3.67, 17.952], [5.526, 5.01, 15.344], [2.923, 5.096, 16.023], [3.818, 8.579, 16.051], [8.001, 3.715, 13.996], [5.612, 0.64, 18.392], [9.499, 0.449, 16.37], [1.598, 6.118, 14.197], [2.73, 0.504, 18.252], [10.154, 5.048, 14.01], [4.794, 5.984, 14.125], [6.598, 2.052, 14.595], [0.586, 6.274, 16.174], [7.81, 2.232, 16.481], [3.812, 7.257, 14.837], [9.65, 7.292, 16.795], [1.696, 8.011, 13.305], [4.365, 4.023, 16.492], [5.74, 6.828, 12.991], [9.345, 3.905, 16.053], [0.324, 2.263, 16.645]]}, "structure_after_r2SCAN": {"cell_angstrom": [10.5, 10.5, 29.0], "elements": "Si Si O O Si O Si O Si Si O O O O O O Si O O Si O O Si O O O O O Si O O O O Si O O Si Si O O Si O Si Si O O Si Si O O O O O O Si O O O O O O O Si O O Si O Si Si O O Si O O O Hf Hf O Hf Hf O Hf Hf O O O O O O Hf O O O O O O O O O Hf Hf O O O Hf Hf O O O Hf O O O O Hf O Hf O O Hf Hf O Hf Hf Hf Hf O O O O O Hf O Hf O O O O O Hf O O O Hf O O O O Ge O O Dy Dy O O Ge Dy O O O Ge O Ge O Dy O", "tags": "1010111100011110001000011011000000011001111000111010100111000110000100011122122211121221221112212221211211121222212111221211212111222211212111221111111111111111111111", "positions_angstrom": [[0.304, 3.036, 11.732], [3.743, 7.962, 6.1], [7.7, 7.68, 17.465], [6.683, 7.696, 7.995], [8.773, 4.64, 12.645], [1.208, 7.742, 9.474], [8.008, 9.582, 10.935], [2.713, 5.626, 9.125], [7.82, 4.75, 7.153], [2.595, 2.684, 7.43], [5.491, 1.182, 6.266], [2.645, 10.388, 12.429], [3.682, 5.015, 12.941], [5.222, 0.377, 13.185], [6.779, 9.866, 9.892], [7.615, 5.301, 8.672], [2.109, 6.927, 8.41], [10.08, 1.79, 8.266], [6.23, 6.74, 10.438], [6.416, 6.373, 8.88], [4.412, 10.348, 8.229], [3.906, 3.559, 7.749], [4.159, 0.345, 6.692], [8.659, 0.449, 11.529], [7.404, 8.55, 12.024], [9.396, 4.462, 6.99], [3.792, 2.37, 12.328], [4.516, 0.549, 10.645], [6.806, 7.455, 6.383], [1.114, 6.364, 7.278], [6.284, 1.548, 8.763], [2.072, 2.208, 8.866], [2.573, 7.153, 5.248], [4.028, 4.717, 8.87], [5.128, 5.672, 8.217], [0.516, 1.801, 10.736], [10.47, 8.772, 9.269], [6.64, 1.864, 7.198], [7.368, 5.939, 6.128], [1.701, 3.929, 11.858], [1.612, 9.483, 13.353], [9.555, 3.984, 11.338], [9.494, 0.774, 12.908], [9.496, 8.738, 6.455], [3.752, 9.564, 5.8], [1.523, 3.654, 6.756], [4.032, 0.713, 12.196], [0.763, 1.316, 9.248], [4.16, 4.112, 10.407], [0.493, 5.216, 5.06], [8.163, 6.013, 12.061], [6.892, 3.44, 6.92], [-0.204, 2.212, 13.032], [9.544, 8.254, 8.017], [1.056, 6.641, 5.686], [9.334, 8.802, 10.397], [0.76, 10.203, 9.149], [0.141, 10.217, 13.319], [3.296, 7.754, 7.665], [2.926, 1.389, 6.539], [8.011, 1.134, 6.8], [8.298, 0.885, 13.967], [3.368, 3.828, 11.817], [10.473, 7.84, 5.503], [5.292, 7.533, 5.768], [9.605, 1.288, 6.772], [10.063, 10.273, 6.39], [5.496, 0.278, 9.411], [0.107, 3.94, 6.052], [7.954, 8.522, 5.913], [10.096, 2.412, 5.664], [6.929, 7.016, 11.89], [2.396, 2.178, 19.54], [4.912, 9.122, 19.68], [1.027, 3.889, 21.638], [7.747, 0.388, 23.019], [6.382, 2.116, 17.874], [3.746, 7.394, 21.444], [2.5, 0.39, 23.029], [5.161, 2.139, 21.919], [7.603, 9.088, 19.59], [1.053, 9.137, 18.191], [0.899, 2.053, 17.92], [8.998, 3.892, 21.433], [-0.305, 2.234, 19.604], [8.997, 0.391, 21.437], [3.796, 2.143, 23.395], [4.95, 9.063, 16.182], [3.746, 0.394, 21.441], [-0.086, 5.64, 21.919], [-0.13, 4.192, 17.681], [2.206, 9.555, 14.906], [7.692, 2.09, 19.375], [8.995, 7.391, 21.434], [1.026, 7.392, 21.639], [4.432, 2.639, 15.217], [9.044, 2.142, 23.393], [6.604, 9.141, 23.443], [6.604, 5.636, 23.448], [6.07, 9.146, 17.968], [5.161, 9.14, 21.921], [5.232, 7.164, 17.951], [4.752, 5.566, 19.895], [1.354, 2.14, 23.454], [8.814, 7.389, 19.369], [8.713, 0.277, 19.368], [2.431, 5.747, 18.893], [1.355, 9.141, 23.454], [7.478, 0.19, 17.642], [2.499, 7.39, 23.031], [6.276, 0.39, 21.628], [3.746, 3.897, 21.444], [1.026, 0.39, 21.641], [-0.21, 7.346, 17.83], [-0.087, 2.14, 21.923], [4.95, 2.287, 19.726], [6.658, 5.766, 17.41], [7.593, 5.746, 19.22], [9.045, 9.136, 23.394], [7.75, 7.386, 23.02], [8.94, 4.019, 19.265], [6.603, 2.138, 23.442], [3.541, 0.47, 19.304], [3.746, 7.276, 19.318], [-0.088, 9.139, 21.922], [1.331, 5.514, 17.228], [6.276, 3.89, 21.629], [4.991, 3.988, 17.652], [8.211, 5.845, 15.966], [-0.301, 9.08, 19.802], [6.273, 7.388, 21.635], [2.499, 3.89, 23.03], [9.045, 5.637, 23.39], [7.749, 3.887, 23.018], [-0.458, 5.658, 19.866], [2.434, 9.034, 19.555], [3.796, 5.641, 23.405], [-0.352, 0.178, 17.902], [1.353, 5.641, 23.45], [3.632, 3.855, 19.331], [2.472, 7.855, 17.133], [7.645, 3.91, 17.6], [3.798, 9.142, 23.4], [5.159, 5.638, 21.926], [9.356, 8.788, 15.519], [2.476, 3.526, 17.433], [5.273, 5.269, 15.496], [2.562, 5.07, 15.59], [3.391, 8.529, 15.719], [7.68, 3.738, 13.454], [5.019, 0.535, 17.94], [8.919, 0.338, 15.966], [1.409, 6.037, 13.76], [2.128, 0.361, 17.767], [9.971, 4.884, 13.715], [4.689, 6.047, 14.043], [6.227, 2.059, 14.06], [0.333, 6.39, 15.645], [7.245, 2.104, 15.973], [3.496, 7.261, 14.443], [9.293, 7.251, 16.227], [1.379, 7.967, 12.892], [3.883, 3.949, 16.148], [5.885, 6.772, 13.08], [8.932, 3.712, 15.58], [-0.2, 2.087, 16.179]]}, "notes_on_the_results": {"known_limit": "Where our DFT code holds a lanthanide's 4f shell in the core, it uses pslibrary's PAW files with an added f projector. That projector was set by agreement with VASP, so a repeat in VASP isn't wholly independent. "}, "run_times": ["melt and quench of 2 cells with the learned potential PET-MAD, 64 runs (166 atoms): 1,964 to 5,375 s each on 4 vCPUs (AMD EPYC, Intel Xeon).", "r²SCAN relaxation in our DFT code, 128 runs (166 atoms): 105 to 1,311 s each on 16 vCPUs (AMD EPYC, Intel Xeon).", "HSE06 single point in our DFT code, 4 runs (166 atoms): 472 to 553 s each on 16 vCPUs (AMD EPYC)."]}